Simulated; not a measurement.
{"formula": "K3CeCl6", "space_group": "R-3", "property": "refractive index and optical absorption", "method": {"name": "r²SCAN+U by independent particles, moved to HSE06's gap, without excitons, local fields, phonons or spin–orbit coupling", "program": "dft", "known_error": "We have no test on magnets, and in our tests on 54 other crystals with direct gaps over 1.2 eV, it missed the refractive index measured below the gap by 3% on average."}, "notes": ["Spin–orbit coupling, which is left out, splits a partly filled f shell, and may change the gap and this spectrum markedly.", "The onsets share the error of HSE06's gap. We have no test on such magnets, and in our tests on 44 magnetic insulators of 3d metals HSE06 missed the measured gap by 0.7 eV on average.", "Coordinates of k are in the reciprocal axes of the conventional cell.", "The remaining notes are on the crystal's structure and ground state.", "In our tests on UO₂, CeO₂ and CeF₃, the gap in r²SCAN+U was about 1 to 3 eV too narrow (against the measured gaps in Chen and Kaltsoyannis, J. Phys. Chem. C 126, 11426, 2022; Lukens et al., Chemical Science, 2023; and Itoh et al., Journal of Luminescence, 2009).", "r²SCAN+U can choose the wrong magnetic order, or give one to a crystal that really has none."], "caution": "Some of these results are doubtful; see the notes after them.", "structure": {"cell": {"a": 7.892, "c": 19.346}, "sites": [["K", "3a", 0, 0, 0], ["K", "6c", 0, 0, 0.2861], ["Ce", "3b", 0, 0, 0.5], ["Cl", "18f", 0.0325, 0.2939, 0.5867]], "relaxed_in": "r²SCAN+U (U = 1 eV on Ce)", "starting_structure": "a calculated one from the Open Quantum Materials Database"}, "values": {"refractive_index_at_long_wavelengths": 1.5, "electronic_permittivity": 2.26, "refractive_index_at_589_nm": 1.52, "refractive_index_at_589_nm_by_polarisation": {"across c": 1.51, "along c": 1.52}, "birefringence_at_long_wavelengths": 0.007, "birefringence_at_589_nm": 0.007, "abbe_number": 62, "onset_of_direct_absorption_at_1_per_μm_eV": 6.38, "onset_above_band_gap_eV": 1.5, "onset_of_direct_absorption_at_10_per_μm_eV": 7.27, "direct_absorption_at_589_nm_per_μm": 0, "efficiency_of_an_ideal_solar_cell_0.5_μm_thick_by_direct_absorption_percent": 0.0}, "ground_state": {"method": "r²SCAN+U", "program": "dft", "energy_above_hull_meV_per_atom": 39, "magnetic_order": "ferromagnetic", "kind_of_order_is_decided_in_this_method": false}, "notes_on_the_results": {"notes": ["Every transition is moved up by 2.71 eV, which makes the least direct gap 4.87 eV, as in HSE06. That is also its band gap.", "The transition across r²SCAN+U's least direct gap, at the zone-boundary point k = (0, 0, 1.5), is forbidden or nearly so: its Kane energy 2|p|²/m is under 0.01 eV. No transition at that point up to 3.0 eV higher has a mean Kane energy of 1 eV.", "Direct absorption that is under 1 per μm, but can still matter in a thick piece, begins at the least direct gap of 4.87 eV.", "Some polarisation reaches 1 per μm at 6.36 eV, and at 6.49 eV all of them do, a spread of 0.12 eV. By axis, it is first reached at 6.49 eV across c and 6.36 eV along c.", "Up to 12 eV, the mean ε₂, smoothed by 0.1 eV, has 5 peaks, of which the lowest in energy and the most prominent are 0.19 at 6.5 eV, 0.68 at 8.1 eV, 3.6 at 9.4 eV and 3.6 at 11.5 eV.", "The shift exceeds the gap that it corrects, so the strength of the absorption near the edge is uncertain. Where that absorption is strong, the index is uncertain too, even at long wavelengths. In a magnet one shift for all transitions is crude, and those within an ion's own shell, which colour many such crystals, are missing. r²SCAN+U misplaces the f levels of Ce, so the transitions from or to them are unreliable.", "The remaining notes are on the crystal's structure and ground state.", "Another structure of this formula, one built by analogy with a form of K₃DyCl₆, in space group P2_1/c, lies 13 meV per atom below the crystal.", "The magnetic order is undecided, since the lowest states are too close to rank with confidence. The spins lie 7.9 Å or more apart and hardly couple, so they would be paramagnetic at all but the lowest temperatures."]}, "run_times": {"this_property": ["HSE06 single point with band energies (10 atoms, 3×3×3 k-mesh, bands at 3 k-points, spin-polarised): 94 s on 16 vCPUs (Intel Xeon).", "r²SCAN+U single point with independent-particle optics, 2 runs (10 atoms, 128 k-points, spin-polarised): 14 s (1 k-point for the optics, 33 empty bands) and 4.0 min (72 empty bands, k·p interpolation between the k-points) on 16 vCPUs.", "Together these used 93 vCPU-minutes."]}}